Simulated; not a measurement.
{"formula": "MgScCrS4", "space_group": "Imma", "property": "electronic permittivity and Born charges", "method": {"name": "HSE06 perturbation theory, with the ions held, on the structure from r²SCAN, in its magnetic order", "program": "dft", "known_error": "In our tests of HSE06 on 15 magnetic insulators, beside four in which it gave no value or didn't finish, the electronic permittivity was typically 6% from the measured one, and no crystal's mean error was much over 10%, except in two compounds of Eu, whose values were 20 and 51% too high."}, "notes": ["The indices and the reflectance, at normal incidence, hold well below the gap and above the vibrations, and the polarisability is by Clausius and Mossotti's relation. A single permittivity is a mean over directions, and the single index and the reflectance follow from the mean electronic permittivity. The principal indices are listed lowest first, and the birefringence is their spread.", "Tensors have x along a and y in the plane of a and b, and a Born tensor is that of the atom at its site's listed position, with a row for each direction of the field. An element's sites are numbered in the structure's order.", "The structure's stability wasn't tested in HSE06.", "The remaining notes are on the crystal's structure and ground state.", "r²SCAN can choose the wrong magnetic order, or give one to a crystal that really has none."], "caution": "Some of these results are doubtful; see the notes after them.", "structure": {"cell": {"a": 7.35, "b": 7.394, "c": 10.421}, "sites": [["Mg", "4e", 0, 0.25, 0.6237], ["Sc", "4a", 0, 0, 0], ["Cr", "4c", 0.25, 0.25, 0.25], ["S", "8h", 0, 0.0287, 0.247], ["S", "8i", 0.2386, 0.25, 0.0162]], "relaxed_in": "r²SCAN", "starting_structure": "a calculated one from the Materials Project"}, "values": {"electronic_permittivity": 5.93, "refractive_index": 2.43, "principal_refractive_indices": [2.393, 2.419, 2.49], "birefringence": 0.098, "reflectance_below_the_gap": 0.174, "electronic_polarisability_Å3_per_formula_unit": 21.0, "electronic_permittivity_tensor": [[6.2, 0, 0], [0, 5.72, 0], [0, 0, 5.85]], "born_charges_e": [{"site": "Mg", "mean": 2.33, "tensor": [[2.11, 0, 0], [0, 2.55, 0], [0, 0, 2.33]]}, {"site": "Sc", "mean": 3.5, "tensor": [[2.83, 0, 0], [0, 4.23, 1.54], [0, 1.7, 3.45]]}, {"site": "Cr", "mean": 2.27, "tensor": [[3.17, 0, 0.71], [0, 1.43, 0], [0.67, 0, 2.22]]}, {"site": "S1", "mean": -1.94, "tensor": [[-2.07, 0, 0], [0, -2.01, -0.03], [0, -0.11, -1.74]]}, {"site": "S2", "mean": -2.11, "tensor": [[-1.99, 0, -0.08], [0, -2.09, 0], [-0.04, 0, -2.26]]}]}, "ground_state": {"method": "r²SCAN", "program": "dft", "energy_above_hull_meV_per_atom": 27, "magnetic_order": "antiferromagnetic"}, "notes_on_the_results": {"notes": ["Those differ slightly, which adds to the error of any difference between the runs, and can by itself fail a check.", "The field's first k-mesh was too coarse, so HSE06's response is from a finer one.", "The remaining notes are on the crystal's structure and ground state.", "Without a U, the gap in r²SCAN of a compound with moments on an open d shell can be several times too narrow."]}, "run_times": {"this_property": ["HSE06 single point (28 atoms, 8 k-points, spin-polarised): 56 s on 16 vCPUs (AMD EPYC).", "HSE06 DFPT permittivity and Born charges with their ground state (28 atoms, 8 k-points, spin-polarised): 38 min on 32 vCPUs (AMD EPYC).", "PBEsol+U single point (28 atoms, 3×3×3 k-mesh, spin-polarised): 42 s on 4 vCPUs (Intel Xeon Platinum 8375C).", "PBEsol+U single point (28 atoms, 72 k-points, spin-polarised): 19 s on 16 vCPUs (AMD EPYC).", "PBEsol+U single point with band energies, 3 runs (28 atoms, 72 k-points, spin-polarised): from 20 s (bands at 7 k-points) to 35 s (bands at 43 k-points) on 16 vCPUs (AMD EPYC), summing to 77 s.", "PBEsol+U DFPT permittivity and Born charges with their ground state (28 atoms, 8 k-points, spin-polarised): 2.3 min on 16 vCPUs (AMD EPYC).", "PBEsol+U DFPT permittivity and Born charges with their ground state (28 atoms, 36 k-points, further k-points of its own for the field's response, spin-polarised): 3.5 min on 16 vCPUs (AMD EPYC).", "HSE06 DFPT permittivity and Born charges with their ground state (28 atoms, 32 k-points, further k-points of its own for the field's response, spin-polarised): 30 min on 32 vCPUs (AMD EPYC).", "Together these used 39 vCPU-hours."]}}